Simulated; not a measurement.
{"formula": "K2AlF5", "space_group": "P4/mmm", "property": "surface energy and band edges", "of": {"face": "(1 0 1)", "terminations": ["2 F, with KAl at 0.67 Å beneath it as cut", "KF, with 2 F at 0.89 Å beneath it as cut"]}, "method": {"name": "r²SCAN on a slab, with HSE06 for the band edges that are marked so", "program": "dft", "known_error": "In our tests on ten faces, ionisation energies were on average 0.4 eV off in HSE06 and 0.8 in r²SCAN, and up to 1.1 and 1.7 too low (MgO), and seven faces' affinities 0.3 and 0.4 eV off on average, and up to 0.9 and 1.2; the surface energy is untested."}, "notes": ["The band edges are the crystal's own, and leave out the face's states in the gap, which either side may hold.", "The cut breaks 21.9 K–F (2.80 to 2.95 Å) and 2.4 Al–F (1.84 Å) bonds per nm², for the two new faces together.", "The slab's two sides differ, so its energy and stress are their means, and any pair of numbers is in the order of the terminations.", "The slab is bare and stoichiometric. A learned potential (PET-OMat) chose its cut and starting positions, from which r²SCAN relaxed it, with its middle held. A reconstruction may have been missed.", "The remaining notes are on the crystal's structure and ground state.", "A real form can lie above another if it is made at high pressure or temperature. DFT can also misrank two forms, as r²SCAN puts rutile above anatase, and hcp Co above bcc.", "The gap of a halide in r²SCAN is typically 25 to 35% too narrow, by our tests."], "caution": "Some of these results are doubtful; see the notes after them.", "values": {"mean_surface_energy_J_per_m2": 0.42, "ionisation_energy_eV": [8.53, 7.15], "electron_affinity_eV": [1.09, -0.29], "ionisation_energy_hse06_eV": [9.65, 8.27], "electron_affinity_hse06_eV": [0.99, -0.39], "filled_surface_states_above_valence_top_eV": 0.41, "mean_tensile_surface_stress_averaged_over_directions_N_per_m": 0.2, "outer_atoms_move_out_from_slab_middle_A": [{"F": -0.07}, {"K": -0.14, "F": 0.0}]}, "structure": {"cell": {"a": 5.901, "c": 3.69}, "sites": [["K", "2e", 0, 0.5, 0.5], ["Al", "1a", 0, 0, 0], ["F", "1b", 0, 0, 0.5], ["F", "4j", 0.2142, 0.2142, 0]], "relaxed_in": "r²SCAN", "starting_structure": "a measured one from the Crystallography Open Database", "slab": {"atoms": 48, "thickness_A": 18.8, "surface_cell": {"a": 5.9, "b": 6.96, "gamma": 90.0}}}, "ground_state": {"method": "r²SCAN", "program": "dft", "energy_above_hull_meV_per_atom": 10, "magnetic_order": "none"}, "notes_on_the_results": {"notes": ["The slab's lowest empty level lies 0.6 eV below the crystal's conduction band. It isn't counted as a state of the face, since it is bound by under 0.7 eV, if at all, and so probably spreads into the vacuum.", "The gap is wider than any in our tests, so the band edges may be off by more than in those.", "Another cut of this face gives 0.41 J/m².", "The remaining notes are on the crystal's structure and ground state.", "The crystal lies 10 meV per atom above another structure of this formula, one built by analogy with a form of K₂FeF₅, in space group Pnma."]}, "run_times": {"this_property": ["The learned potential PET-OMat, first guess at the structure, which DFT may not use (8 atoms): 17 s on 4 vCPUs (Intel Xeon).", "The learned potential PET-OMat, screening and relaxations of candidate slabs, 3 runs (at most 128 atoms): from 73 s (1 face) to 14 min (12 faces) on 16 vCPUs (AMD EPYC), summing to 17 min.", "r²SCAN relaxation in a fixed cell, 8 runs (cell with vacuum): from 14 s (32 atoms, 9 k-points, 5 steps) to 47 s (48 atoms, 9 k-points, 6 steps) on 16 vCPUs, summing to 3.5 min.", "r²SCAN single point, 9 runs: from 6 s (8 atoms, 96 k-points) to 33 s (48 atoms, 9 k-points, cell with vacuum) on 4 vCPUs (AMD EPYC), summing to 2.9 min.", "r²SCAN single point, 8 runs (cell with vacuum): from 8 s (64 atoms, 9 k-points) to 40 s (96 atoms, 8 k-points) on 16 vCPUs, summing to 2.6 min.", "r²SCAN single point with band energies, 4 runs (cell with vacuum): from 31 s (64 atoms, 9 k-points, bands at 13 k-points) to 76 s (96 atoms, 8 k-points, bands at 18 k-points) on 16 vCPUs (AMD EPYC), summing to 3.1 min.", "r²SCAN single point with band energies (8 atoms, 54 k-points, bands at 1 k-point): 4 s on 4 vCPUs (AMD EPYC).", "HSE06 single point with band energies (8 atoms, 54 k-points, bands at 3 k-points): 6 s on 16 vCPUs (Intel Xeon).", "HSE06 single point, 4 runs (cell with vacuum): from 23 s (32 atoms, 6 k-points) to 63 s (48 atoms, 4 k-points) on 16 vCPUs (AMD EPYC), summing to 3.1 min.", "Together these used 8.1 vCPU-hours.", "These runs were for 4 cuts of its faces together."]}}